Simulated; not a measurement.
{"fragment": "CH2C(C)CH", "formula": "C4H3", "face": "Ru(10-15)", "about": "Part of a network of reactions for the thermal atomic layer deposition of Ru on itself. The slab was cut from the crystal at rev-vdW-DF2's lattice (a = 2.711, c = 4.276 Å), and is 7.2 Å thick, with its lowest 50% of atoms held. It has narrow (0001) terraces, between steps of both close-packed sorts. In rev-vdW-DF2's tests of this slab with Cl, CO and an adatom, a finer k-mesh than the energies' moved an energy of adsorption by up to 0.01 eV (0.6%), a wider cell (where the site was the same) by 0.01 eV (0.6%), and more held layers by 0.13 eV (7.0%), where the percentages are of those energies' mean size.", "method": "Plane-wave PAW DFT. rev-vdW-DF2 made the structures and vibrations, from starts that learned potentials proposed, and r²SCAN+rVV10, optB88-vdW and RPBE are single points on those structures. optB88-vdW is close kin to rev-vdW-DF2, so their agreement shows little, and RPBE has no dispersion, so it binds large fragments too weakly. A star marks what is adsorbed. Each fragment is alone in its cell on a clean face, where a film that grows is crowded and rough. Energies are electronic, with no zero-point energy unless they say so. The slab is Ru80, with its lowest 40 atoms held, in a cell of 1.35 nm² by 25 Å, with a dipole correction. Its k-mesh is 2×2 shifted for structures and 3×3 for energies, which are extrapolated from a Gaussian smearing of 0.2 eV. Each energy had a search for lower electronic states. rev-vdW-DF2's also tested for a magnet, and the other methods have spin only where it found one. Free molecules and solids were relaxed in rev-vdW-DF2 too, in cells and meshes of their own, and each method has one cutoff for them and the slab. Atoms count as bonded within 1.22 times the sum of their covalent radii plus 0.1 Å, and hollows of different stacking aren't told apart. Wavenumbers are with the slab held still, so by the reduced mass the stretch of a bond to one of its atoms is too low, by up to about half where that atom is much the lighter.", "search": "The learned potential PET-MAD relaxed 112 starts, which were made by docking it at random sites. It then tried 64 changes to the lowest. Another learned potential relaxed 144 more starts. DFT relaxed 5 of the proposed structures.", "known_errors": ["Against 9 binding energies of H, O and small molecules on Ru, Rh and Ir, derived from measurements, the mean absolute error was 0.33 eV (29% of the mean size) in rev-vdW-DF2, 0.49 (43%) in r²SCAN+rVV10, 0.33 (29%) in optB88-vdW and 0.29 (25%) in RPBE. In rev-vdW-DF2, all of them were too strong. RPBE's error is mostly that of NH₃ and two alkanes, which it binds too weakly or not at all. In rev-vdW-DF2, 7 differences between them of over 0.2 eV (0.61 on average) were 25% off, and 100% had the right sign. So rev-vdW-DF2 missed our pass mark (0.2 eV and 25%, with differences under 50% off and 85% right in sign). Trends between faces are barely tested. No measured case had a halogen, a precursor or a large ligand, or was on Mo or a compound.", "A random 75 early fragments were searched again, about three times as hard and from another seed. In rev-vdW-DF2 that found a state over 0.1 eV lower (3% of a mean formation energy) in 6 of them, by at most 0.8 eV. The larger ones among them had had about 50 to 65 starts on PET-MAD, where later ones have 112."], "first_starts_that_became_something_else_on_PET-MAD": {"cyclo[C(C)CH2CH]*": 3, "CH2CCHC*": 2, "cyclo[C(CH)CCH2]*": 2, "CHCCH2C*": 1, "others": 2}, "formation_energy_eV": {"reaction": "4 CH4(g) → CH2C(C)CH* + 6.5 H2(g)", "rev-vdW-DF2": 3.32, "r²SCAN+rVV10": 3.69, "optB88-vdW": 3.45, "RPBE": 4.81, "range": "1.49 eV, 39% of their mean size (0.37 eV without RPBE)", "signs": "agree"}, "in_rev-vdW-DF2": {"bonded": "C to 3 Ru; C to 1 Ru (×2); C to 2 Ru", "bonds_to_the_slab_Å": {"C1–Ru(s)": [2.01, 2.06, 2.06], "C2–Ru(s)": [2.2], "C3–Ru(s)": [1.96, 2.34], "C5–Ru(s)": [2.24]}, "own_bonds_Å": {"C1–C2": 1.47, "C2–C3": 1.45, "C3–H4": 1.1, "C2–C5": 1.44, "C5–H6": 1.09, "C5–H7": 1.09}, "bader_charge_e": -0.89, "bader_charges_e": {"C1": -0.5, "C2": -0.05, "C3": -0.33, "H4": 0.06, "C5": -0.15, "H6": 0.04, "H7": 0.04}, "work_function_eV": {"clean": 4.87, "with_it": 4.69}, "d_band_centre_of_the_bonded_atoms_when_clean_eV": -1.45, "largest_move_of_a_slab_atom_Å": 0.18, "wavenumbers_cm-1": "182 237 263 304 399 445 534 567 618 679 697 868 919 959 1050 1243 1248 1402 2991 2994 3084", "poses_and_their_eV_above_it_on_the_structures_mesh": [["C to 3 Ru; C to 1 Ru (×2); C to 2 Ru", 0.0], ["C to 4 Ru; C to 2 Ru; C to 3 Ru; C to 1 Ru", 0.03], ["C to 3 Ru; C to 2 Ru (×2); C to 1 Ru", 0.09], ["C to 3 Ru; C to 1 Ru (×2); C to 2 Ru", 0.18], ["C to 3 Ru; C to 2 Ru", 0.33]], "structure_Å": "C1 0.00 0.00 -0.02; C2 0.92 -0.29 1.09; C3 1.93 0.69 1.40; H4 2.37 0.73 2.41; C5 1.19 -1.61 1.58; H6 1.72 -1.70 2.53; H7 0.49 -2.42 1.35; Ru(s) 0.23 1.49 -1.43; Ru(s) 0.50 -1.29 -1.54; Ru(s) -1.91 -0.15 -0.63; Ru(s) 2.68 -1.03 0.01; Ru(s) 2.59 1.73 -0.12"}, "run_times": ["a search for a fragment's poses with the learned potential PET-MAD (87 atoms): 799 s on 16 vCPUs (Intel Xeon).", "relaxations with a learned potential, and not DFT (87 atoms): 28 s on one shared H100.", "rev-vdW-DF2 relaxation of a slab, 6 runs (80 to 87 atoms): 45 to 211 s each on 16 vCPUs (AMD EPYC, Intel Xeon).", "rev-vdW-DF2 single point on a slab, with a search for lower electronic states, 4 runs (80 to 87 atoms): 31 to 540 s each on 16 vCPUs (AMD EPYC).", "r²SCAN+rVV10 single point on a slab, with a search for lower electronic states, 2 runs (80 to 87 atoms): 170 to 256 s each on 16 vCPUs (AMD EPYC).", "optB88-vdW single point on a slab, with a search for lower electronic states, 2 runs (80 to 87 atoms): 45 to 69 s each on 16 vCPUs (AMD EPYC).", "RPBE single point on a slab, with a search for lower electronic states, 2 runs (80 to 87 atoms): 39 to 56 s each on 16 vCPUs (AMD EPYC).", "rev-vdW-DF2 force constants of an adsorbate by finite differences in the DFT code, 2 runs (87 atoms): 904 to 1,362 s each on 16 vCPUs (AMD EPYC, Intel Xeon)."]}